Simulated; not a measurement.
{"material": "amorphous Ti₆₀Al₁₆Te₂₄ oxide", "family": "optical oxide films and glasses", "design": {"base": "Ti", "second": "Al", "second_percent": 16, "third": "Te", "third_percent": 24, "fourth": null, "fourth_percent": 0}, "nominal_atomic_percent": {"Al": 5.48, "O": 65.75, "Te": 8.22, "Ti": 20.55}, "method": "One cell of this glass, which learned potentials quenched from the melt and DFT then relaxed. One cell's values scatter about the glass's. Springs kept the hot anions from pairing. So fast a quench leaves more disorder than a real glass has, and the composition may really crystallise or unmix. VASP then calculated the cells in r²SCAN+rVV10 at one k-point, without spin. A cell counts as relaxed if no force is over 0.15 eV/Å. A learned potential proposes how the ions follow a strain or a field, and directions in which it slides are pinned. That can leave one cell's modulus a fifth too high. The moduli are Voigt's averages, an upper bound. Neighbours are counted within 1.32 times the cation's usual distance to its three nearest anions, and their means are over the cations. The mean bond length averages each kind of bond's median. The formation energy is from the elements' crystals and molecules, whose runs had their own cutoff and k-meshes, with no correction. The electrons' responses are plain r²SCAN's. The spectrum is of independent electrons on a finer mesh, with the empty bands raised by HSE06's shift. Tauc's line is fitted where α is 30,000 to 200,000 per cm, and no gap is given where it ends well below the cells' lowest transitions. The index is at 633 nm, from ε∞ in a finite field, with that spectrum's dispersion.", "check_against_measurements": {"summary": "Against measurements on dense films and bulk glasses of oxides and oxynitrides, this method's mean error, and its root-mean-square error in a change, were: density 1% low and 5% (45 cases); Young's modulus 18% low and 21% (29 cases); index 1% high and 3% (34 cases); dielectric constant κ 3% low and 37% (76 cases); Tauc gap 13% low and 23% (31 cases, and 1 with no value). Over amorphous materials of all sorts, they were 1% high and 2% for 50 bond lengths, and 1% high and 13% for 53 coordination numbers. No formation energy or thermal conductivity was compared.", "properties": {"density": {"bar": "met", "least_change_taken_as_resolved": "12%"}, "Young's modulus": {"bar": "missed, with an error in a change of 21% (23% among films), against a bar of 11% and 64% for predicting no change", "least_change_taken_as_resolved": "26%"}, "refractive index": {"bar": "missed, with an error in a change of 4.1% among films, against a bar of 3.5% and 19% for predicting no change", "least_change_taken_as_resolved": "7%"}, "dielectric constant κ": {"bar": "missed, with an error in a change of 37% (45% among films), against a bar of 15% and 90% for predicting no change", "least_change_taken_as_resolved": "57%"}, "Tauc gap": {"bar": "missed, with an error in a change of 23%, against a bar of 9% and 39% for predicting no change", "least_change_taken_as_resolved": "26%"}, "mean bond length": {"bar": "missed, with an error in a change of 2.7% among films, against a bar of 2% and 22% for predicting no change", "least_change_taken_as_resolved": "4%"}, "mean coordination number": {"bar": "missed, with an error in a change of 13% (15% among films), against a bar of 10% and 69% for predicting no change", "least_change_taken_as_resolved": "17%"}}}, "atoms_in_the_cell": {"Al": 6, "O": 67, "Te": 8, "Ti": 21}, "density_g_per_cm3": 4.186, "youngs_modulus_gpa": 88.063, "mean_coordination": 5.171, "mean_bond_length_angstrom": 1.935, "formation_energy_ev_per_atom": -2.744, "bulk_modulus_gpa": 67.359, "shear_modulus_gpa": 34.343, "failures": [], "structure_from_the_learned_potential": {"cubic_cell_side_angstrom": 10.864, "positions_angstrom": {"Al": [[3.398, 5.908, 7.807], [3.124, 7.785, 3.361], [8.463, 6.681, 0.59], [1.79, 4.768, 10.051], [3.276, 8.893, 8.481], [1.478, 9.733, 10.411]], "O": [[1.007, 1.58, 4.214], [8.601, 7.34, 9.587], [4.328, 5.511, 1.19], [8.712, 5.808, 3.956], [2.524, 3.734, 0.49], [5.304, 10.422, 4.833], [4.391, 5.392, 6.457], [0.255, 5.893, 9.899], [9.002, 2.025, 3.024], [0.94, 1.12, 7.554], [2.577, 9.524, 3.816], [1.528, 9.408, 8.559], [1.133, 9.108, 5.952], [6.079, 10.168, 1.908], [3.533, 1.821, 8.433], [3.67, 0.944, 2.558], [2.29, 3.449, 3.296], [0.451, 3.394, 9.983], [7.575, 9.395, 5.47], [6.354, 4.04, 10.791], [10.679, 4.772, 7.59], [6.931, 6.417, 1.44], [9.945, 6.877, 1.59], [6.925, 8.275, 3.386], [9.926, 7.847, 4.386], [8.14, 5.195, 8.225], [9.938, 2.828, 5.114], [7.676, 0.996, 7.317], [8.615, 2.928, 9.222], [4.036, 9.617, 7.152], [10.642, 8.807, 10.527], [8.669, 7.411, 6.702], [0.482, 5.478, 5.058], [2.016, 6.665, 7.05], [4.152, 7.883, 4.87], [6.406, 1.259, 3.353], [8.627, 10.598, 3.563], [2.41, 6.409, 10.669], [10.516, 4.294, 3.121], [8.888, 4.997, 10.863], [2.864, 4.523, 8.7], [4.764, 1.378, 10.747], [1.913, 3.339, 6.04], [7.367, 3.387, 4.91], [5.154, 3.033, 2.092], [5.68, 4.947, 3.62], [1.224, 5.766, 1.893], [6.559, 6.646, 5.571], [10.74, 0.407, 2.307], [9.779, 9.77, 8.111], [3.323, 9.432, 10.175], [9.648, 2.019, 0.482], [8.055, 8.521, 0.776], [5.912, 2.915, 8.204], [3.904, 7.286, 8.778], [4.396, 2.603, 4.836], [7.725, 3.924, 2.125], [1.8, 8.522, 0.913], [9.915, 10.858, 5.867], [2.914, 0.673, 5.635], [1.259, 7.545, 3.474], [7.194, 1.613, 0.825], [7.392, 9.167, 8.299], [1.15, 0.605, 10.543], [4.246, 8.047, 1.96], [5.536, 8.006, 10.706], [3.325, 5.978, 3.552]], "Te": [[0.595, 9.218, 4.11], [8.811, 9.308, 9.968], [7.346, 6.966, 7.969], [7.664, 2.934, 7.531], [0.739, 2.149, 0.663], [4.476, 2.937, 9.658], [8.898, 0.55, 1.693], [0.221, 6.41, 6.718]], "Ti": [[0.721, 7.08, 0.519], [10.092, 1.076, 4.298], [3.807, 9.728, 5.417], [2.453, 1.885, 6.971], [9.826, 4.594, 9.297], [10.55, 6.212, 3.282], [2.791, 4.836, 2.114], [5.366, 1.172, 1.636], [6.148, 8.311, 1.488], [5.904, 4.88, 1.686], [4.849, 6.102, 4.93], [0.754, 3.54, 4.624], [8.272, 10.195, 6.928], [6.77, 10.201, 3.794], [2.988, 1.744, 3.962], [3.704, 7.76, 0.103], [5.86, 2.975, 3.909], [7.953, 7.5, 4.782], [0.456, 10.278, 7.272], [7.898, 3.261, 0.309], [8.692, 3.875, 3.71]]}}, "structure_relaxed_by_dft": {"cubic_cell_side_angstrom": 10.895, "positions_angstrom": {"Al": [[3.427, 5.932, 7.824], [3.136, 7.803, 3.384], [8.481, 6.693, 0.607], [1.795, 4.78, 10.09], [3.238, 8.92, 8.502], [1.424, 9.748, 10.426]], "O": [[0.997, 1.592, 4.231], [8.615, 7.387, 9.607], [4.349, 5.499, 1.221], [8.739, 5.834, 3.968], [2.531, 3.769, 0.515], [5.316, 10.429, 4.842], [4.453, 5.425, 6.492], [0.263, 5.912, 9.96], [9.021, 2.036, 3.03], [0.944, 1.096, 7.556], [2.584, 9.541, 3.83], [1.486, 9.393, 8.577], [1.109, 9.125, 5.945], [6.098, 10.202, 1.899], [3.533, 1.844, 8.464], [3.701, 0.948, 2.568], [2.291, 3.459, 3.317], [0.469, 3.403, 10.012], [7.619, 9.441, 5.45], [6.382, 4.043, 10.831], [10.831, 4.784, 7.656], [6.931, 6.441, 1.425], [9.967, 6.879, 1.61], [6.944, 8.311, 3.376], [9.962, 7.885, 4.366], [8.29, 5.257, 8.224], [9.967, 2.826, 5.141], [7.707, 0.981, 7.374], [8.654, 2.934, 9.245], [3.989, 9.644, 7.167], [10.622, 8.848, 10.565], [8.69, 7.426, 6.673], [0.449, 5.493, 5.105], [2.071, 6.665, 6.996], [4.167, 7.908, 4.886], [6.427, 1.245, 3.374], [8.66, 10.631, 3.531], [2.426, 6.414, 10.775], [10.549, 4.299, 3.158], [8.908, 5.027, 10.872], [2.886, 4.572, 8.747], [4.798, 1.407, 10.78], [1.931, 3.33, 6.06], [7.398, 3.388, 4.905], [5.204, 3.037, 2.115], [5.69, 4.945, 3.631], [1.204, 5.769, 1.93], [6.568, 6.696, 5.534], [10.777, 0.456, 2.294], [9.785, 9.793, 8.131], [3.289, 9.472, 10.198], [9.687, 2.086, 0.525], [8.073, 8.533, 0.784], [5.948, 2.9, 8.265], [3.857, 7.319, 8.835], [4.409, 2.596, 4.853], [7.78, 3.972, 2.121], [1.76, 8.55, 0.905], [9.939, 10.885, 5.867], [2.911, 0.675, 5.63], [1.267, 7.564, 3.502], [7.231, 1.64, 0.869], [7.392, 9.129, 8.241], [1.051, 0.586, 10.529], [4.24, 8.073, 1.965], [5.534, 8.051, 10.744], [3.339, 6.002, 3.564]], "Te": [[0.605, 9.241, 4.106], [8.819, 9.331, 10.032], [7.406, 7.004, 7.982], [7.688, 2.897, 7.572], [0.74, 2.146, 0.627], [4.501, 2.941, 9.679], [8.944, 0.571, 1.695], [0.266, 6.418, 6.769]], "Ti": [[0.727, 7.067, 0.557], [10.113, 1.081, 4.306], [3.809, 9.753, 5.426], [2.458, 1.87, 6.982], [9.841, 4.63, 9.295], [10.584, 6.24, 3.314], [2.796, 4.841, 2.123], [5.393, 1.17, 1.642], [6.147, 8.334, 1.511], [5.928, 4.886, 1.699], [4.863, 6.117, 4.933], [0.748, 3.54, 4.652], [8.292, 10.204, 6.935], [6.791, 10.235, 3.799], [3.001, 1.758, 3.964], [3.699, 7.81, 0.094], [5.877, 2.972, 3.93], [7.988, 7.511, 4.766], [0.428, 10.289, 7.282], [7.937, 3.276, 0.32], [8.725, 3.89, 3.71]]}}, "run_times": ["melt and quench on the learned potential PET-MAD-S 1.6 (with VASP's single points, to correct its pressure), 6 runs (97 to 102 atoms): 6,753 to 7,272 s each on 4 vCPUs (AMD EPYC).", "r²SCAN+rVV10 relaxation in VASP, 6 runs (97 to 102 atoms): 565 to 4,329 s each on 16 vCPUs (AMD EPYC).", "r²SCAN response to a field in VASP, 4 runs (97 to 102 atoms): 1,241 to 2,219 s each on 16 vCPUs (AMD EPYC, Intel Xeon).", "r²SCAN+rVV10 force constants in VASP, 4 runs (97 to 102 atoms): 822 to 1,097 s each on 16 vCPUs (AMD EPYC, Intel Xeon).", "r²SCAN+rVV10 elastic constants in VASP, 6 runs (97 to 102 atoms): 1,127 to 2,126 s each on 16 vCPUs (AMD EPYC).", "HSE06 levels in VASP, 4 runs (97 to 102 atoms): 201 to 285 s each on 16 vCPUs (AMD EPYC, Intel Xeon).", "r²SCAN optical spectrum in VASP, 4 runs (97 to 102 atoms): 540 to 2,304 s each on 16 vCPUs (AMD EPYC, Intel Xeon)."]}